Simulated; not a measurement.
{"formula": "Ti2CS", "space_group": "P6_3/mmc", "property": "the elastic constants, and the bulk, shear and Young's moduli", "method": {"name": "small strains, starting from the crystal as relaxed in BEEF-vdW", "program": "VASP 6.6.1", "run_in": "BEEF-vdW", "as_run": ["VASP strained the relaxed crystal, in BEEF-vdW."], "in_general": "The cell is strained slightly along each independent direction, its atoms are relaxed, and the elastic constants are read from the stresses, in the ground state's own method and magnetic order. The moduli are Hill's means for a dense polycrystal at 0 K. They say how a perfect crystal gives at first, and nothing of when it yields or breaks. Our DFT code, VASP or ABINIT gives the forces and stresses, and our own scripts fit the constants to them. Outside our DFT code they also relax the atoms, and they correct VASP's stress for its cutoff."}, "notes": ["VASP strained the relaxed crystal, in BEEF-vdW."], "values": {"bulk_modulus_in_GPa": 176, "shear_modulus_in_GPa": 132, "Young's_modulus_in_GPa": 318}, "structure": {"cell": {"a": 3.208, "c": 11.258}, "sites": [["Ti", "4f", "1/3", "2/3", 0.5989], ["C", "2a", 0, 0, 0], ["S", "2c", "1/3", "2/3", 0.25]], "relaxed_in": "BEEF-vdW", "starting_structure": "a measured one from the Crystallography Open Database"}, "notes_on_the_results": {"notes": ["Elastic constants in GPa (atoms relaxed under strains of about 2%, x along a and y in the plane of a and b): C₁₁ = 327, C₁₂ = 93.5, C₁₃ = 99.3, C₃₃ = 350, C₄₄ = 158.", "A polycrystal, by Hill's mean: bulk modulus 176 GPa, shear modulus 132 GPa, Young's modulus 318 GPa, Poisson's ratio 0.20."]}, "run_times": {"this_calculation": ["The learned potential PET-OMat, finite-difference Hessian to precondition DFT's relaxation, 4 runs (8 atoms): 9 to 10 s each on 4 vCPUs (AMD EPYC), summing to 38 s.", "VASP, BEEF-vdW relaxation in a fixed cell for the elastic constants, 4 runs (8 atoms, 2,646 k-points, 3 steps): 8.9 to 32 min each on 16 vCPUs (AMD EPYC), summing to 80 min.", "Together these used 21 vCPU-hours."]}}